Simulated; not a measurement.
{"material": "amorphous SiO₂/largely crystalline HfO₂ with an oxide layer of 50% Ba and 50% La, at 3.6×10¹⁴ cations/cm²", "family": "thinner and thicker dipole layers between amorphous silica and largely crystalline hafnia", "design": {"dopant": "La", "codopant": "Ba", "share": 50, "cations": 4}, "added_cations_1e14_per_cm2": {"Ba": 1.81, "La": 1.81}, "method": "Learned potentials made this structure. NEP89 quenched the two films, and PET-MAD relaxed them, and then, with every mass set to 25 u, melted the middle of the stack at 5000 K, held it at 3200 K for 4.5 ps, cooled it to 1400 K in 9 ps and then to 100 K, and relaxed it. r²SCAN at 500 eV (PAW, Γ point, dipole correction) then relaxed it for up to 12 steps, towards 0.12 eV/Å. Atoms tagged 0 stayed where the potentials put them, and those tagged 2 moved as one body. The undoped stacks' and crystalline oxides' values were calculated beforehand in the DFT code, with the same PAW files. A threshold shift is the vacuum step of a blank, which is the same stack with a layer of HfO₂, less this stack's. The blank's layer has as many cations as this one. What HSE06 adds to the blank is taken from a blank with eight. No cell was tested for whether bonds still join the silica to the hafnia.", "check_against_measurements": "At this dose the method failed its check. With La, Al and Y, mean shifts from the blank were 0.165 V off, where predicting no shift gives 0.166, though the three came out in the measured order. From the stack with no layer, which wasn't the check's zero, they were 0.05 V off. The measured values were interpolated or scaled from other doses, and the other elements and quantities are unchecked at this one. No measured shift was compared for Ba. Measured with La alone, in other stacks: −55 mV for each 10¹⁴/cm² (Suarez-Segovia et al., IEEE Electron Device Letters), and −0.35 V from a cap of unknown dose (Sato et al., VLSI Symposium 2008).", "limits": "There is no silicon channel, gate metal or fixed charge, and the layer was put at the interface by hand. The potentials have no explicit long-range electrostatics. PET-MAD's energies favour large dipoles more than r²SCAN's do, so it probably exaggerates differences between layers. The slab's free faces can set its gap. The melt's height is fixed by an assumed volume for each oxide, which the added thickness mostly repeats.", "note": "This is one small glass. Its step scatters from glass to glass by 0.6 to 1.2 V, depending on the layer, so only the mean of many is a prediction. A state's shares are as the DFT code divides it among the atoms, and another division would give other shares.", "zero_of_the_shifts": "The blank only adds HfO₂ to HfO₂, which should shift nothing, yet its vacuum step lies 0.21 ± 0.05 V from that of the stack with no layer, for an unknown cause. So the zero of these shifts is unsure by about that much, and those from the blank were mostly more negative than the measured ones.", "threshold_shift_of_all_cells_V": {"mean": -0.642, "standard_error": 0.069, "cells": 128, "mean_from_the_stack_with_no_layer": -0.429}, "r2SCAN": {"vacuum_step_hafnia_less_silica_eV": -0.177, "slab_gap_eV": 3.941, "highest_filled_state_shares": {"O": 0.95, "Si": 0.0, "Hf": 0.04, "La": 0.01, "Ba": 0.01}, "lowest_empty_state_shares": {"O": 0.69, "Si": 0.22, "Hf": 0.03, "La": 0.03, "Ba": 0.03}, "threshold_shift_V": -1.136, "largest_force_left_eV_per_angstrom": 0.096, "dopants": {"Ba": {"effective_coordination_number": 5.59, "oxygen_bond_angstrom": 2.696, "share_of_its_oxygens_on_Si": 0.33, "share_of_its_oxygens_on_Hf": 0.67}, "La": {"effective_coordination_number": 6.03, "oxygen_bond_angstrom": 2.489, "share_of_its_oxygens_on_Si": 0.33, "share_of_its_oxygens_on_Hf": 0.83}}, "Si_O_Si_bridges": 46, "oxygens_on_one_Si": 4, "O_O_bonds": 0}, "structure_from_the_learned_potentials": {"cell_angstrom": [10.5, 10.5, 28.0], "elements": "O Si O Si O O O Si Si Si Si O O O O O O O Si O O O O O O O O Si Si O O O Si Si Si Si O O O O O Si O Si Si O O Si O O O Si Si Si O O Si O O O O O O O O O O Si Si O O Si O O O O Hf O Hf O Hf O O O O O O O Hf O O O O Hf O Hf Hf Hf Hf Hf O O O O O O O O Hf Hf O O O O O O O O Hf Hf O O Hf O Hf O O Hf O Hf O Hf O O Hf O Hf O Hf Hf O Hf O O O O La O Ba Ba O O La", "tags": "111000110111011110001100110111010010110011110001111000000001000001000001122112111111121221121221221122221211112111222112122222222112112122121122111111111", "positions_angstrom": [[8.615, 6.095, 12.02], [3.446, 1.915, 12.044], [6.506, 2.521, 9.964], [8.991, 2.382, 6.398], [5.299, 9.043, 7.298], [9.316, 6.219, 5.312], [0.881, 0.525, 14.642], [9.219, 1.539, 11.525], [4.609, 7.704, 7.88], [1.261, 3.584, 11.223], [6.472, 2.854, 11.552], [1.817, 9.669, 9.876], [9.418, 9.768, 7.66], [7.933, 2.439, 12.13], [7.258, 5.244, 9.871], [3.591, 7.027, 12.014], [4.086, 5.331, 9.807], [3.86, 3.095, 8.186], [1.38, 1.75, 6.757], [6.755, 5.609, 5.305], [0.118, 2.405, 11.232], [4.538, 7.795, 9.49], [10.026, 8.776, 5.311], [5.055, 3.831, 6.046], [6.418, 4.398, 12.135], [8.699, 1.104, 10.031], [8.08, 2.36, 7.752], [4.45, 6.715, 10.715], [10.14, 6.064, 11.256], [0.645, 7.319, 11.433], [10.437, 7.407, 7.51], [3.144, 0.811, 13.172], [5.292, 5.45, 5.978], [2.692, 6.386, 6.329], [2.494, 0.555, 9.358], [8.342, 5.941, 8.938], [5.992, 6.828, 11.42], [9.78, 5.742, 9.712], [0.071, 2.704, 6.671], [8.96, 0.892, 5.694], [1.899, 4.005, 9.777], [1.925, 10.31, 13.669], [0.441, 4.826, 11.923], [0.837, 8.895, 10.956], [9.948, 10.167, 6.162], [8.339, 5.241, 7.497], [8.464, 3.611, 5.479], [7.502, 1.563, 9.044], [9.383, 0.426, 12.625], [1.283, 9.574, 12.36], [5.05, 2.263, 12.169], [4.161, 2.634, 6.664], [5.199, 0.071, 7.812], [8.218, 5.172, 5.878], [0.951, 0.298, 6.159], [2.693, 2.35, 5.992], [10.4, 7.28, 5.879], [2.547, 5.174, 7.422], [3.906, 0.121, 8.791], [10.01, 8.895, 9.996], [8.208, 7.57, 8.779], [5.4, 6.366, 7.345], [3.919, 6.022, 5.295], [6.625, 0.3, 8.52], [1.715, 1.569, 8.321], [2.901, 1.447, 10.631], [4.995, 1.237, 6.686], [9.597, 8.398, 8.51], [3.162, 4.442, 8.75], [3.12, 7.67, 7.223], [1.366, 6.71, 5.478], [7.111, 5.691, 11.419], [5.584, 4.264, 17.072], [1.788, 9.718, 22.701], [1.789, 6.22, 22.705], [2.922, 2.706, 18.95], [4.129, 4.404, 18.568], [1.786, 2.718, 22.701], [6.439, 9.621, 17.081], [10.482, 6.265, 18.954], [4.064, 0.979, 18.533], [10.334, 6.696, 16.289], [5.441, 2.678, 19.063], [5.433, 6.15, 18.968], [6.058, 6.181, 15.184], [4.193, 4.471, 20.691], [7.923, 0.453, 17.561], [9.442, 4.476, 20.69], [2.938, 7.969, 22.276], [5.292, 9.709, 19.002], [10.371, 9.665, 18.972], [9.446, 7.968, 20.692], [2.518, 3.254, 12.284], [2.935, 0.969, 22.274], [6.714, 0.971, 20.888], [1.71, 6.04, 16.738], [0.352, 9.718, 21.172], [5.603, 6.22, 21.176], [3.678, 8.087, 18.564], [9.763, 7.954, 17.792], [9.439, 0.975, 20.689], [1.468, 4.471, 20.887], [9.479, 9.722, 22.64], [9.477, 2.723, 22.641], [7.769, 2.625, 15.603], [9.481, 6.22, 22.647], [0.213, 1.21, 17.032], [8.294, 2.785, 18.628], [1.551, 10.006, 16.544], [9.543, 4.481, 18.547], [6.718, 4.472, 20.885], [1.951, 8.041, 17.222], [0.246, 2.744, 19.083], [2.852, 6.198, 15.115], [4.189, 0.97, 20.691], [7.04, 6.22, 22.704], [4.23, 9.721, 22.649], [2.759, 9.907, 18.483], [6.812, 2.536, 17.333], [8.184, 0.971, 22.273], [2.924, 6.126, 18.482], [4.23, 6.218, 22.644], [8.189, 7.969, 22.275], [1.473, 7.97, 20.885], [2.935, 4.468, 22.275], [7.036, 2.722, 22.702], [6.72, 7.969, 20.887], [5.599, 2.721, 21.175], [7.039, 9.719, 22.702], [9.507, 0.994, 18.614], [7.722, 7.965, 17.574], [5.601, 9.719, 21.176], [0.304, 4.242, 16.929], [8.098, 5.231, 17.402], [0.35, 2.721, 21.172], [6.902, 9.679, 15.215], [8.187, 4.471, 22.275], [1.464, 0.97, 20.884], [1.592, 2.696, 17.46], [0.352, 6.221, 21.175], [2.633, 9.306, 14.767], [6.412, 6.302, 17.16], [4.195, 7.976, 20.694], [4.226, 2.72, 22.644], [5.455, 1.005, 17.016], [10.132, 9.31, 16.338], [4.326, 7.643, 14.274], [2.884, 4.17, 16.84], [8.934, 4.924, 14.906], [4.398, 4.028, 14.762], [4.967, 8.033, 16.957], [2.792, 1.228, 16.762], [8.908, 0.439, 14.941]]}, "structure_after_r2SCAN": {"cell_angstrom": [10.5, 10.5, 28.0], "elements": "O Si O Si O O O Si Si Si Si O O O O O O O Si O O O O O O O O Si Si O O O Si Si Si Si O O O O O Si O Si Si O O Si O O O Si Si Si O O Si O O O O O O O O O O Si Si O O Si O O O O Hf O Hf O Hf O O O O O O O Hf O O O O Hf O Hf Hf Hf Hf Hf O O O O O O O O Hf Hf O O O O O O O O Hf Hf O O Hf O Hf O O Hf O Hf O Hf O O Hf O Hf O Hf Hf O Hf O O O O La O Ba Ba O O La", "tags": "111000110111011110001100110111010010110011110001111000000001000001000001122112111111121221121221221122221211112111222112122222222112112122121122111111111", "positions_angstrom": [[8.602, 6.084, 11.953], [3.435, 1.841, 11.995], [6.539, 2.517, 9.93], [8.991, 2.382, 6.398], [5.299, 9.043, 7.298], [9.316, 6.219, 5.312], [0.737, 0.487, 14.372], [9.246, 1.429, 11.416], [4.609, 7.704, 7.88], [1.247, 3.538, 11.184], [6.504, 2.776, 11.525], [1.785, 9.575, 9.705], [9.418, 9.768, 7.66], [7.96, 2.299, 12.078], [7.212, 5.273, 9.836], [3.492, 7.073, 11.888], [4.095, 5.321, 9.779], [3.86, 3.095, 8.186], [1.38, 1.75, 6.757], [6.755, 5.609, 5.305], [0.12, 2.346, 11.214], [4.59, 7.794, 9.48], [10.026, 8.776, 5.311], [5.055, 3.831, 6.046], [6.497, 4.317, 12.105], [8.753, 1.09, 9.908], [8.08, 2.36, 7.752], [4.425, 6.704, 10.682], [10.14, 6.029, 11.225], [0.649, 7.276, 11.365], [10.437, 7.407, 7.51], [3.163, 0.772, 13.151], [5.292, 5.45, 5.978], [2.692, 6.386, 6.329], [2.464, 0.496, 9.318], [8.342, 5.941, 8.938], [5.929, 6.751, 11.469], [9.776, 5.688, 9.683], [0.071, 2.704, 6.671], [8.96, 0.892, 5.694], [1.89, 3.993, 9.753], [1.892, 10.28, 13.557], [0.419, 4.773, 11.888], [0.853, 8.845, 10.872], [9.948, 10.167, 6.162], [8.339, 5.241, 7.497], [8.464, 3.611, 5.479], [7.509, 1.553, 9.015], [9.363, 0.185, 12.357], [1.383, 9.574, 12.187], [5.042, 2.214, 12.059], [4.161, 2.634, 6.664], [5.199, 0.071, 7.812], [8.218, 5.172, 5.878], [0.951, 0.298, 6.159], [2.693, 2.35, 5.992], [10.4, 7.28, 5.879], [2.547, 5.174, 7.422], [3.906, 0.121, 8.791], [9.982, 8.879, 9.992], [8.208, 7.57, 8.779], [5.4, 6.366, 7.345], [3.919, 6.022, 5.295], [6.625, 0.3, 8.52], [1.715, 1.569, 8.321], [2.814, 1.348, 10.627], [4.995, 1.237, 6.686], [9.597, 8.398, 8.51], [3.162, 4.442, 8.75], [3.12, 7.67, 7.223], [1.366, 6.71, 5.478], [7.09, 5.663, 11.396], [5.403, 4.083, 16.644], [1.577, 9.505, 22.264], [1.578, 6.007, 22.268], [2.706, 2.538, 18.531], [3.931, 4.203, 18.13], [1.575, 2.505, 22.264], [6.223, 9.404, 16.743], [10.276, 6.031, 18.525], [3.848, 0.793, 18.119], [10.145, 6.484, 15.826], [5.228, 2.468, 18.622], [5.225, 5.942, 18.562], [5.991, 6.068, 14.817], [3.982, 4.258, 20.254], [7.727, 0.232, 17.081], [9.231, 4.263, 20.253], [2.728, 7.756, 21.839], [5.094, 9.506, 18.585], [10.204, 9.483, 18.479], [9.235, 7.755, 20.255], [2.515, 3.201, 12.222], [2.724, 0.756, 21.836], [6.503, 0.758, 20.451], [1.532, 5.86, 16.307], [0.142, 9.505, 20.734], [5.392, 6.007, 20.738], [3.441, 7.851, 18.194], [9.619, 7.71, 17.355], [9.228, 0.762, 20.252], [1.257, 4.258, 20.45], [9.268, 9.509, 22.202], [9.266, 2.51, 22.204], [7.575, 2.369, 15.184], [9.27, 6.007, 22.21], [-0.038, 1.032, 16.636], [8.071, 2.572, 18.172], [1.292, 9.817, 16.324], [9.344, 4.259, 18.125], [6.507, 4.259, 20.448], [1.58, 7.821, 16.989], [0.034, 2.536, 18.652], [2.806, 6.195, 14.852], [3.978, 0.757, 20.254], [6.829, 6.007, 22.267], [4.019, 9.508, 22.212], [2.565, 9.687, 18.125], [6.576, 2.322, 16.885], [7.974, 0.758, 21.836], [2.717, 5.904, 18.067], [4.019, 6.005, 22.207], [7.978, 7.756, 21.838], [1.262, 7.757, 20.448], [2.724, 4.255, 21.838], [6.826, 2.509, 22.265], [6.509, 7.756, 20.45], [5.388, 2.508, 20.738], [6.828, 9.506, 22.265], [9.265, 0.81, 18.196], [7.544, 7.776, 17.183], [5.39, 9.506, 20.739], [0.083, 4.035, 16.484], [7.92, 5.042, 17.0], [0.139, 2.508, 20.735], [6.441, 9.332, 14.815], [7.976, 4.258, 21.838], [1.253, 0.756, 20.447], [1.383, 2.515, 17.034], [0.141, 6.008, 20.738], [2.502, 9.222, 14.639], [6.264, 6.124, 16.795], [3.984, 7.763, 20.257], [4.016, 2.507, 22.206], [5.238, 0.788, 16.608], [9.907, 9.094, 15.879], [4.426, 7.766, 14.087], [2.678, 3.975, 16.388], [8.746, 4.67, 14.544], [4.234, 4.139, 14.336], [4.758, 7.813, 16.609], [2.564, 1.01, 16.438], [8.722, 0.194, 14.628]]}, "run_times": ["melt and quench of 2 cells with the learned potential PET-MAD, 64 runs (153 atoms): 1,863 to 4,908 s each on 4 vCPUs (AMD EPYC, Intel Xeon).", "r²SCAN relaxation, 128 runs (153 atoms): 119 to 816 s each on 16 vCPUs (AMD EPYC, Intel Xeon).", "HSE06 single point, 4 runs (153 atoms): 329 to 444 s each on 16 vCPUs (AMD EPYC)."]}